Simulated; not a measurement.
{"formula": "CdCrF6", "space_group": "R-3", "property": "band gap and magnetic moments under pressure", "method": {"name": "r²SCAN+U (U = 1 eV on Cr), from cells of slightly less and more volume with the shape and atoms relaxed, at 0 K", "program": "dft", "known_error": "In our tests of r²SCAN on nine mostly stiff crystals without moments, the gap's dE/d ln V was on average 1.0 eV from the measured one and its dE/dP 7 meV per GPa, though a soft crystal's error per GPa can be many times that, and those tests say nothing of a magnet's slopes."}, "notes": ["The remaining notes are on the crystal's structure and ground state.", "In our tests on five chlorides and bromides, the gap in r²SCAN with a U was up to 1.5 eV too narrow. We have tested no fluoride, whose gap may be several eV too narrow.", "r²SCAN+U can choose the wrong magnetic order, or give one to a crystal that really has none."], "caution": "Some of these results are doubtful; see the notes after them.", "structure": {"cell": {"a": 5.117, "c": 14.096}, "sites": [["Cd", "3a", 0, 0, 0], ["Cr", "3b", 0, 0, 0.5], ["F", "18f", -0.0015, 0.2898, 0.4247]], "relaxed_in": "r²SCAN+U (U = 1 eV on Cr)", "starting_structure": "a measured one from the Crystallography Open Database"}, "values": {"gap_slope_with_pressure_meV_per_GPa": -31.9, "gap_slope_with_log_volume_eV": 0.7, "least_direct_gap_slope_with_log_volume_eV": 0.81, "log_moment_slope_with_log_volume": 0.01, "hydrostatic_bulk_modulus_GPa": 21.8}, "ground_state": {"method": "r²SCAN+U", "program": "dft", "energy_above_hull_meV_per_atom": 0, "band_gap_eV": 1.08, "magnetic_order": "ferromagnetic", "kind_of_order_is_decided_in_this_method": false}, "notes_on_the_results": {"notes": ["With 2% less and more volume (steps of 0.02 in ln V), and the shape and atoms relaxed, in the same magnetic order, the pressure changes by +0.48 and −0.39 GPa, which is a bulk modulus of 21.8 GPa. Each 1% of volume changes a by 0.50% and c by 0.00%.", "The r²SCAN+U gap changes by −14 meV when squeezed and by +14 meV when stretched, so dE/d ln V is 0.70 eV and dE/dP is −31.9 meV per GPa.", "The least direct gap changes by −16 meV when squeezed and by +16 meV when stretched, so its dE/d ln V is 0.81 eV and its dE/dP is −37.0 meV per GPa.", "The integral of the spin density's size, which is 0.27 μB per atom, changes by −0.02% when squeezed and by +0.02% when stretched, so d ln m/d ln V is 0.01. The net moment doesn't change.", "A slope of under 1 eV in the volume is within the method's error, so even its sign is unsure.", "The remaining notes are on the crystal's structure and ground state.", "The magnetic order is undecided, since the lowest states are too close to rank with confidence.", "The gap depends on the order: in r²SCAN+U and on the same k-points, another state, with opposed spins and no net moment, has a gap that is 0.11 eV wider."]}, "run_times": {"this_property": ["r²SCAN+U relaxation in a fixed cell, 7 runs (8 atoms, 432 k-points, spin-polarised): from 9 s (2 steps) to 18 s (4 steps) on 16 vCPUs (AMD EPYC), summing to 97 s.", "r²SCAN+U single point with band energies, 3 runs (8 atoms, 432 k-points, spin-polarised): from 9 s to 13 s (both of those: bands at 36 k-points) on 16 vCPUs (AMD EPYC), summing to 31 s.", "Together these used 34 vCPU-minutes."]}}